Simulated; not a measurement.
{"formula": "Rb3SrZn2F9", "space_group": "P-3m1", "property": "refractive index and optical absorption", "method": {"name": "r²SCAN by independent particles, moved to HSE06's gap, without excitons, local fields, phonons or spin–orbit coupling", "program": "dft", "known_error": "In our tests on 54 crystals with direct gaps over 1.2 eV, it missed the refractive index measured below the gap by 3% on average, while Abbe numbers were about a quarter too high, and absorption near the edge was often only half the measured."}, "notes": ["The onsets rest on HSE06's gap, which is too narrow in such halides, and leave out excitons, which lower a real edge and so take back part of that error. In our tests on five, that gap lay from 1.5 eV under the measured edge of absorption to 0.3 above it.", "The remaining notes are on the crystal's structure and ground state.", "The gap of a halide in r²SCAN is typically 25 to 35% too narrow, by our tests."], "structure": {"cell": {"a": 6.035, "c": 7.551}, "sites": [["Rb", "1a", 0, 0, 0], ["Rb", "2d", "1/3", "2/3", 0.3135], ["Sr", "1b", 0, 0, 0.5], ["Zn", "2d", "1/3", "2/3", 0.8481], ["F", "3e", 0.5, 0, 0], ["F", "6i", 0.178, 0.822, 0.6909]], "relaxed_in": "r²SCAN", "starting_structure": "a calculated one from the Alexandria database"}, "values": {"refractive_index_at_long_wavelengths": 1.47, "electronic_permittivity": 2.17, "refractive_index_at_589_nm": 1.48, "birefringence_at_long_wavelengths": 0.002, "birefringence_at_589_nm": 0.002, "abbe_number": 99, "onset_of_direct_absorption_at_1_per_μm_eV": 7.88, "onset_above_band_gap_eV": 0.79, "onset_of_direct_absorption_at_10_per_μm_eV": 8.78, "direct_absorption_at_589_nm_per_μm": 0, "efficiency_of_an_ideal_solar_cell_0.5_μm_thick_by_direct_absorption_percent": 0.0}, "ground_state": {"method": "r²SCAN", "program": "dft", "energy_above_hull_meV_per_atom": 32, "magnetic_order": "none"}, "notes_on_the_results": {"notes": ["Every transition is moved up by 1.64 eV, which makes the least direct gap 7.09 eV, as in HSE06. That is also its band gap, to within 0.02 eV.", "The transition across r²SCAN's least direct gap, at Γ, is weak: its Kane energy 2|p|²/m is 0.12 eV, as a mean over polarisations (0.19 across c and 0.00 along c). That is summed over the 2 transitions within about 0.03 eV of the lowest. The first transition at that point whose mean Kane energy is 1 eV or more lies 1.41 eV higher.", "Direct absorption that is under 1 per μm, but can still matter in a thick piece, begins at the least direct gap of 7.09 eV.", "Some polarisation reaches 1 per μm at 7.75 eV, and at 8.25 eV all of them do, a spread of 0.51 eV. By axis, it is first reached at 7.75 eV across c and 8.25 eV along c.", "Up to 14 eV, the mean ε₂, smoothed by 0.1 eV, has peaks of 1.1 at 10.6 eV, 2.0 at 12.1 eV and 2.0 at 12.7 eV."]}, "run_times": {"this_property": ["HSE06 single point with band energies (15 atoms, 18 k-points, bands at 2 k-points): 8 s on 16 vCPUs (AMD EPYC).", "r²SCAN single point with independent-particle optics (15 atoms, 100 k-points, 117 bands, k·p interpolation between the k-points): 65 s on 4 vCPUs (Intel Xeon).", "r²SCAN single point with independent-particle optics (15 atoms, 100 k-points, 1 k-point for the optics, 36 empty bands): 24 s on 4 vCPUs (Intel Xeon).", "Together these used 8.1 vCPU-minutes."]}}